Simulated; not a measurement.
{"formula": "Ba2AuZn4Al3", "space_group": "P-4m2", "property": "Mössbauer parameters", "of": {"nucleus": "197Au"}, "method": {"name": "r²SCAN", "program": "dft", "known_error": "Those of linear gold(I) were 11 to 38% too small, and those of square-planar gold(III) up to 1.9 mm/s off, most of all where the measured one is near zero."}, "notes": ["Spin–orbit coupling is left out, which can move the gradients at and beside Au. In our tests it moved some heavy elements' by next to nothing, and Bi's in Bi₂Se₃ by over half.", "The line was fitted to shifts from −1.47 to +2.45 mm/s, so one outside that range may be further off."], "values": {"sites": {"Au": {"isomer_shift_mm_per_s": null, "quadrupole_splitting_mm_per_s": 3.1, "Vzz_1e21_V_per_m2": 29.2, "asymmetry": 0, "Vzz_axis": "along c"}}}, "structure": {"cell": {"a": 4.573, "c": 10.793}, "sites": [["Ba", "2g", 0, 0.5, 0.2496], ["Au", "1a", 0, 0, 0], ["Zn", "1c", 0.5, 0.5, 0.5], ["Zn", "1d", 0, 0, 0.5], ["Zn", "2g", 0, 0.5, 0.8739], ["Al", "1b", 0.5, 0.5, 0], ["Al", "2g", 0, 0.5, 0.6232]], "relaxed_in": "r²SCAN", "starting_structure": "a calculated one from the Alexandria database"}, "ground_state": {"method": "r²SCAN", "program": "dft", "energy_above_hull_meV_per_atom": 96, "magnetic_order": "none"}, "notes_on_the_results": {"notes": ["The parameters are for atoms at rest. Velocities are for the γ ray of 77.3 keV. The splitting has the sign of eQVzz, for the ground level's tabulated quadrupole moment Q of +547 mb (Stone, IAEA, INDC(NDS)-0833, 2021).", "At Au the isomer shift comes out as +4.05 mm/s.", "By Löwdin's projections in the DFT code, Au's d orbitals hold 9.72 electrons, and dxy + dx²−y² − (dxz + dyz)/2 − dz² is −0.01, with z along the axis of Vzz. These counts move charge from anions to cations, so they compare only between sites with like neighbours, and to about 0.03 electron. A positive imbalance makes Vzz more positive, but uneven p orbitals, which aren't counted, often outweigh it.", "The isomer shift is against a source in Pt, from the density at the nucleus by a straight line that is fitted to the measured shifts of 12 sites. It misses those by nearly a fifth of their range, so the shift isn't given as a value."]}, "run_times": {"this_property": ["r²SCAN single point with electric field gradients (10 atoms, 1,690 k-points): 57 s on 4 vCPUs (Intel Xeon).", "r²SCAN single point with electric field gradients on a coarser k-mesh as a check (10 atoms, 784 k-points): 36 s on 4 vCPUs (Intel Xeon).", "r²SCAN single point (10 atoms, 384 k-points): 43 s on 4 vCPUs (Intel Xeon).", "Together these used 9.1 vCPU-minutes."]}}